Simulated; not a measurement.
{"formula": "La2Ni2In", "space_group": "Pbam", "property": "dilute substitutional solute", "of": {"solute": "Al"}, "method": {"name": "r²SCAN supercell, relaxed in a fixed cell and corrected for its strain", "program": "dft", "known_error": "In pure non-magnetic metals, plain r²SCAN missed 22 measured heats of solution by 0.13 eV on average and up to 0.5, 32 changes of volume by 0.6 Å³ and up to 3.8, with transition metals' the worst, and 18 bindings with a vacancy by 0.07 eV and up to 0.2, and all three heats at saturation were 0.3 to 0.7 eV too high; no compound was checked."}, "notes": ["One atom of Al took the place of one of In or Ni or La in a supercell of 80 atoms that repeats every 10.9 Å, and the atoms were relaxed in the fixed cell. Each of five unlike sites was calculated.", "An element's sites are numbered in the order in which the structure lists them."], "structure": {"cell": {"a": 7.619, "b": 15.439, "c": 3.889}, "sites": [["La", "4g", 0.1099, 0.2162, 0], ["La", "4g", 0.2445, 0.9641, 0], ["Ni", "4h", 0.0551, 0.0744, 0.5], ["Ni", "4h", 0.1912, 0.8185, 0.5], ["In", "4h", 0.0737, 0.6284, 0.5]], "relaxed_in": "r²SCAN", "starting_structure": "a calculated one from the Materials Project"}, "values": {"replaces": "In", "heat_of_solution_from_its_element_eV": -0.73, "chemical_potential_of_the_replaced_atom_for_that_heat_from_its_element_eV": -1.18, "heat_of_solution_at_saturation_eV": 0.42, "change_of_volume_Å3_per_solute_atom": -4.8}, "ground_state": {"method": "r²SCAN", "program": "dft", "energy_above_hull_meV_per_atom": 0, "magnetic_order": "none"}, "notes_on_the_results": {"notes": ["Its heat of solution on In is −0.73 eV, counted from fcc Al (space group Fm-3m), so dissolving it gives off heat. That is for the growth of the host that favours the solute most, with a chemical potential, counted from the element at 0 K, of −1.18 eV for In, in equilibrium with solid LaNi from the Materials Project. The heat would be −0.29 eV on Ni1, −0.23 eV on Ni2, 0.62 eV on La1 and 0.78 eV on La2, in the growth that favours each. So those differences needn't be site preferences. The Al prefers the site of In to that of Ni1 by 0.48 eV where the host is grown poorest in In, the site of In to that of Ni1 by 0.43 eV where it is poorest in Ni, and the site of In to that of Ni1 by 0.38 eV where it is poorest in La. At saturation the heat on In is 0.42 eV, with chemical potentials, counted from the elements at 0 K, of −1.12 eV for Al and −1.16 eV for In, in equilibrium with solid La₁₁Ni₄In₉ from the Materials Project, solid LaNi₂Al from Alexandria and solid La₁₂Ni₆In (structure by analogy). That heat depends on how stable solid LaNi₂Al and solid La₁₂Ni₆In really are, for which only a predicted structure was used. The higher the heat at saturation, the less dissolves.", "With the Al on In, relaxing moves the nearest atoms: 3 Ni by 0.21 Å inwards on average; 8 La by 0.03 Å inwards on average. The Al ends 0.11 Å off the site, and as nearest neighbours has 3 Ni at 2.74 to 2.80 Å and 8 La at 3.30 to 3.51 Å. By the cell's stress and the host's bulk modulus, each atom of Al would shrink the crystal by 4.8 Å³, or 21% of a mean atom's volume. This state has no moments, and no run started with one on the solute.", "On Ni1 the Al would change the volume by +11.6 Å³, and has 2 Ni at 2.39 to 2.42 Å. On Ni2 it would change the volume by +11.2 Å³, and has 1 Ni at 2.41 Å, 2 In at 3.00 to 3.03 Å and 6 La at 3.15 Å. On La1 it would change the volume by −18.1 Å³, and has 6 Ni at 2.49 to 2.64 Å and 4 In at 3.10 to 3.59 Å. On La2 it would change the volume by −15.5 Å³, ends 0.59 Å off the site, and has 6 Ni at 2.55 to 2.66 Å.", "No site between the atoms was calculated. Each cell was relaxed again after the Al had been pushed 0.3 Å off its place, so that no symmetry could hold it. That gained no more than 0.02 eV. A lower form may still have been missed. Zero-point motion and the entropy of vibrations are left out."]}, "run_times": {"this_property": ["Choice of a supercell: 2 s on 16 vCPUs (AMD EPYC).", "r²SCAN single point, 14 runs: from 48 s (20 atoms, 432 k-points) to 15 min (80 atoms, 108 k-points) on 16 vCPUs, summing to 86 min.", "r²SCAN relaxation in a fixed cell, 15 runs (80 atoms, 8 k-points): from 86 s (5 steps) to 4.9 min (6 steps) on 16 vCPUs, summing to 36 min.", "Together these used 33 vCPU-hours.", "Its runs, timed or not, include those on the perfect crystal, but not any shared ones behind its elements' energies and its competing phases."]}}